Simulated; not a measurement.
{"formula": "MgTiIrGa", "space_group": "F-43m", "property": "Bader charges", "method": {"name": "r²SCAN, with Bader's analysis of the density", "program": "our DFT code", "known_error": "In our tests on over 100 crystals, our DFT code's and VASP's mean charges of an element differed by 0.01 e in the median, and by about 0.3 e at most, in perchlorates, where our DFT code's match a calculation with all the electrons."}, "notes": ["A Bader charge is not an oxidation state: in a salt it's usually smaller, and in an alloy it also counts how the atoms share the space.", "Our own script averages the atoms' charges, and gives any maximum of the density on a bond between two like atoms of a non-metal or metalloid to those atoms.", "Electrons between the atoms, as in an electride, count as an atom's unless the density has a maximum there.", "The values leave out spin–orbit coupling."], "structure": {"cell": {"a": 6.247}, "sites": [["Mg", "4a", 0, 0, 0], ["Ti", "4b", 0.5, 0.5, 0.5], ["Ir", "4c", 0.25, 0.25, 0.25], ["Ga", "4d", 0.75, 0.75, 0.75]], "relaxed_in": "r²SCAN", "starting_structure": "a calculated one from the Open Quantum Materials Database"}, "values": {"mean_charges_e": {"Mg": 1.61, "Ti": 1.38, "Ir": -2.4, "Ga": -0.59}, "mean_basin_volumes_Å3": {"Mg": 5.0, "Ti": 10.1, "Ir": 27.7, "Ga": 18.1}}, "ground_state": {"method": "r²SCAN", "program": "our DFT code", "energy_above_hull_meV_per_atom": 87, "magnetic_order": "none"}, "run_times": {"this_property": ["Our DFT code, r²SCAN single point with Bader charges (4 atoms, 15×15×15 k-mesh): 12 s on 4 vCPUs (AMD EPYC)."]}}